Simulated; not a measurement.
{"series": "GaN with n B on cation sites, in a cell of 48 formula units, as a film at +3% strain", "what_changes": "the number n", "about": "These values are gathered from the members' own records, and the series may have further members that aren't given here. A pair of members is compared in the methods that have both. The methods disagree on it if two put it in opposite orders, each by more than any stated margin, and it's otherwise too close to tell if one is within that margin. Signs are counted likewise. A percentage is null where the mean size is within the margin. Agreement between methods doesn't show that they're right.", "quantities": [{"quantity": "the wurtzite phase's gap, in eV", "methods_and_checks": ["DFT, from structures that the learned potential PET-MAD proposed. Each semilocal functional has its own relaxations, and any other method is a single point on those of r²SCAN+rVV10. A film is a bulk cell, strained from its own composition's stress-free wurtzite phase. The gap counts a defect's level. The nearest checks against measurements follow. The HSE06 gap, against AlScN, AlBN, AlYN and ZnMgO films: 12% off on 13 values (mark 10%); the changes are 39% off; 7 of 8 go the right way. This missed our marks."], "members": [{"member": "n = 0 (Ga48N48)", "r²SCAN+rVV10": 1.98, "r²SCAN": 1.97, "PBEsol": 1.52, "LDA": 1.76, "HSE06": 2.85, "G₀W₀@r²SCAN": 3.12}, {"member": "n = 2 (Ga46B2N48)", "r²SCAN+rVV10": 2.1, "r²SCAN": 2.1, "PBEsol": 1.65, "LDA": 1.89, "HSE06": 2.98}, {"member": "n = 4 (Ga44B4N48)", "r²SCAN+rVV10": 2.22, "r²SCAN": 2.22, "PBEsol": 1.77, "LDA": 2.01, "HSE06": 3.11}, {"member": "n = 8 (Ga40B8N48)", "r²SCAN+rVV10": 2.06, "r²SCAN": 2.03, "PBEsol": 1.62, "LDA": 1.87, "HSE06": 2.95}], "agreement": {"margin": 0.03, "all methods": {"on_each_member's_sign": {"agree": 4, "disagree": 0}, "on_each_pair's_order": {"agree": 5, "disagree": 0, "too_close_to_tell": 1}}, "r²SCAN against r²SCAN+rVV10": {"on_each_member's_sign": {"agree": 4, "disagree": 0}, "on_each_pair's_order": {"agree": 6, "disagree": 0}, "mean_difference": -0.01, "mean_absolute_difference_as_percent_of_the_mean_size": 0.5, "mean_absolute_difference_in_changes_between_members_as_percent_of_their_mean_size": 13.2}, "PBEsol against r²SCAN+rVV10": {"on_each_member's_sign": {"agree": 4, "disagree": 0}, "on_each_pair's_order": {"agree": 5, "disagree": 0, "too_close_to_tell": 1}, "mean_difference": -0.45, "mean_absolute_difference_as_percent_of_the_mean_size": 21.5, "mean_absolute_difference_in_changes_between_members_as_percent_of_their_mean_size": 7.9}, "LDA against r²SCAN+rVV10": {"on_each_member's_sign": {"agree": 4, "disagree": 0}, "on_each_pair's_order": {"agree": 5, "disagree": 0, "too_close_to_tell": 1}, "mean_difference": -0.208, "mean_absolute_difference_as_percent_of_the_mean_size": 9.9, "mean_absolute_difference_in_changes_between_members_as_percent_of_their_mean_size": 11.8}, "HSE06 against r²SCAN+rVV10": {"on_each_member's_sign": {"agree": 4, "disagree": 0}, "on_each_pair's_order": {"agree": 5, "disagree": 0, "too_close_to_tell": 1}, "mean_difference": 0.882, "mean_absolute_difference_as_percent_of_the_mean_size": 42.2, "mean_absolute_difference_in_changes_between_members_as_percent_of_their_mean_size": 9.2}}}, {"quantity": "the barrier to uniform reversal by the layered hexagonal structure, in meV per formula unit", "methods_and_checks": ["DFT, from structures that the learned potential PET-MAD proposed. Each semilocal functional has its own relaxations, and any other method is a single point on those of r²SCAN+rVV10. A film is a bulk cell, strained from its own composition's stress-free wurtzite phase. A barrier is its top over the starting state, so it leaves out the larger climb from any lower structure on the way. Barriers have no measured values. The nearest checks against measurements follow, for r²SCAN+rVV10. The steepest slope of a uniform reversal's energy against its polarisation, in stress-free cells, against alloy films' coercive fields: 4.0 times as large on 9 values (mark 50%). This missed our marks. In clamped AlScN it's 6 times. Films switch by nuclei and moving walls. That slope's relative changes, against those of coercive fields: the changes are 39% off; 12 of 14 go the right way. This met our marks."], "members": [{"member": "n = 0 (Ga48N48)", "r²SCAN+rVV10": 440.9, "r²SCAN": 444.0, "PBEsol": 421.0, "LDA": 438.9, "HSE06": 448.9, "RPA@r²SCAN": 447.3}, {"member": "n = 2 (Ga46B2N48)", "r²SCAN+rVV10": 419.2, "r²SCAN": 418.6, "PBEsol": 402.8, "LDA": 421.9, "HSE06": 423.4}, {"member": "n = 4 (Ga44B4N48)", "r²SCAN+rVV10": 384.6, "r²SCAN": 381.6, "PBEsol": 372.7, "LDA": 392.5, "HSE06": 386.5}, {"member": "n = 8 (Ga40B8N48)", "r²SCAN+rVV10": 364.8, "r²SCAN": 357.0, "PBEsol": 360.6, "LDA": 380.0, "HSE06": 362.0}], "agreement": {"margin": 2.0, "all methods": {"on_each_member's_sign": {"agree": 4, "disagree": 0}, "on_each_pair's_order": {"agree": 6, "disagree": 0}}, "r²SCAN against r²SCAN+rVV10": {"on_each_member's_sign": {"agree": 4, "disagree": 0}, "on_each_pair's_order": {"agree": 6, "disagree": 0}, "mean_difference": -2.07, "mean_absolute_difference_as_percent_of_the_mean_size": 0.9, "mean_absolute_difference_in_changes_between_members_as_percent_of_their_mean_size": 13.4}, "PBEsol against r²SCAN+rVV10": {"on_each_member's_sign": {"agree": 4, "disagree": 0}, "on_each_pair's_order": {"agree": 6, "disagree": 0}, "mean_difference": -13.1, "mean_absolute_difference_as_percent_of_the_mean_size": 3.3, "mean_absolute_difference_in_changes_between_members_as_percent_of_their_mean_size": 19.6}, "LDA against r²SCAN+rVV10": {"on_each_member's_sign": {"agree": 4, "disagree": 0}, "on_each_pair's_order": {"agree": 6, "disagree": 0}, "mean_difference": 5.95, "mean_absolute_difference_as_percent_of_the_mean_size": 1.7, "mean_absolute_difference_in_changes_between_members_as_percent_of_their_mean_size": 21.6}, "HSE06 against r²SCAN+rVV10": {"on_each_member's_sign": {"agree": 4, "disagree": 0}, "on_each_pair's_order": {"agree": 6, "disagree": 0}, "mean_difference": 2.82, "mean_absolute_difference_as_percent_of_the_mean_size": 1.1, "mean_absolute_difference_in_changes_between_members_as_percent_of_their_mean_size": 13.2}}}, {"quantity": "the barrier on the lowest free path found, in meV per formula unit", "methods_and_checks": ["DFT, from structures that the learned potential PET-MAD proposed. Each semilocal functional has its own relaxations, and any other method is a single point on those of r²SCAN+rVV10. A film is a bulk cell, strained from its own composition's stress-free wurtzite phase. A barrier is its top over the starting state, so it leaves out the larger climb from any lower structure on the way. On a free path the rows of atoms needn't reverse in step, so its barrier depends on the cell's size. The main method is r²SCAN+rVV10. The other methods have only the saddle that is highest in the main one. Barriers have no measured values. The nearest checks against measurements follow, for r²SCAN+rVV10. The steepest slope of a uniform reversal's energy against its polarisation, in stress-free cells, against alloy films' coercive fields: 4.0 times as large on 9 values (mark 50%). This missed our marks. In clamped AlScN it's 6 times. Films switch by nuclei and moving walls. That slope's relative changes, against those of coercive fields: the changes are 39% off; 12 of 14 go the right way. This met our marks."], "members": [{"member": "n = 0 (Ga48N48)", "r²SCAN+rVV10": 108.0, "r²SCAN": 103.0, "PBEsol": 101.2, "LDA": 107.8, "HSE06": 101.6}, {"member": "n = 2 (Ga46B2N48)", "r²SCAN+rVV10": 100.5, "r²SCAN": 95.5, "PBEsol": 93.9, "LDA": 100.6, "HSE06": 93.4}, {"member": "n = 4 (Ga44B4N48)", "r²SCAN+rVV10": 99.6, "r²SCAN": 94.6, "PBEsol": 93.2, "LDA": 99.9, "HSE06": 92.6}, {"member": "n = 8 (Ga40B8N48)", "r²SCAN+rVV10": 98.5, "r²SCAN": 91.9, "PBEsol": 97.5, "LDA": 105.2, "HSE06": 90.5}], "agreement": {"margin": 2.0, "all methods": {"on_each_member's_sign": {"agree": 4, "disagree": 0}, "on_each_pair's_order": {"agree": 3, "disagree": 2, "too_close_to_tell": 1}}, "r²SCAN against r²SCAN+rVV10": {"on_each_member's_sign": {"agree": 4, "disagree": 0}, "on_each_pair's_order": {"agree": 3, "disagree": 0, "too_close_to_tell": 3}, "mean_difference": -5.4, "mean_absolute_difference_as_percent_of_the_mean_size": 5.3, "mean_absolute_difference_in_changes_between_members_as_percent_of_their_mean_size": 16.3}, "PBEsol against r²SCAN+rVV10": {"on_each_member's_sign": {"agree": 4, "disagree": 0}, "on_each_pair's_order": {"agree": 3, "disagree": 0, "too_close_to_tell": 3}, "mean_difference": -5.2, "mean_absolute_difference_as_percent_of_the_mean_size": 5.1, "mean_absolute_difference_in_changes_between_members_as_percent_of_their_mean_size": 59.9}, "LDA against r²SCAN+rVV10": {"on_each_member's_sign": {"agree": 4, "disagree": 0}, "on_each_pair's_order": {"agree": 3, "disagree": 0, "too_close_to_tell": 3}, "mean_difference": 1.73, "mean_absolute_difference_as_percent_of_the_mean_size": 1.8, "mean_absolute_difference_in_changes_between_members_as_percent_of_their_mean_size": 71.1}, "HSE06 against r²SCAN+rVV10": {"on_each_member's_sign": {"agree": 4, "disagree": 0}, "on_each_pair's_order": {"agree": 3, "disagree": 0, "too_close_to_tell": 3}, "mean_difference": -7.12, "mean_absolute_difference_as_percent_of_the_mean_size": 7.0, "mean_absolute_difference_in_changes_between_members_as_percent_of_their_mean_size": 16.7}}}, {"quantity": "the polarisation that reverses by the layered hexagonal structure, in μC/cm²", "methods_and_checks": ["DFT, from structures that the learned potential PET-MAD proposed. Each semilocal functional has its own relaxations, and any other method is a single point on those of r²SCAN+rVV10. A film is a bulk cell, strained from its own composition's stress-free wurtzite phase. The nearest checks against measurements follow, for r²SCAN+rVV10. The polarisation, against the remanent one of AlScN, AlBN, AlYN, AlGdN, GaScN and ZnMgO films: 7% off on 15 values (mark 10%); the changes are 37% off; 6 of 6 go the right way. This met our marks."], "members": [{"member": "n = 0 (Ga48N48)", "r²SCAN+rVV10": 123.4, "r²SCAN": 122.9, "PBEsol": 123.0, "LDA": 125.5}, {"member": "n = 2 (Ga46B2N48)", "r²SCAN+rVV10": 125.8, "r²SCAN": 125.5, "PBEsol": 125.5, "LDA": 127.9}, {"member": "n = 4 (Ga44B4N48)", "r²SCAN+rVV10": 127.8, "r²SCAN": 127.5, "PBEsol": 127.4, "LDA": 129.8}, {"member": "n = 8 (Ga40B8N48)", "r²SCAN+rVV10": 134.6, "r²SCAN": 134.3, "PBEsol": 134.2, "LDA": 136.4}], "agreement": {"margin": 0.3, "all methods": {"on_each_member's_sign": {"agree": 4, "disagree": 0}, "on_each_pair's_order": {"agree": 6, "disagree": 0}}, "r²SCAN against r²SCAN+rVV10": {"on_each_member's_sign": {"agree": 4, "disagree": 0}, "on_each_pair's_order": {"agree": 6, "disagree": 0}, "mean_difference": -0.35, "mean_absolute_difference_as_percent_of_the_mean_size": 0.3, "mean_absolute_difference_in_changes_between_members_as_percent_of_their_mean_size": 1.7}, "PBEsol against r²SCAN+rVV10": {"on_each_member's_sign": {"agree": 4, "disagree": 0}, "on_each_pair's_order": {"agree": 6, "disagree": 0}, "mean_difference": -0.375, "mean_absolute_difference_as_percent_of_the_mean_size": 0.3, "mean_absolute_difference_in_changes_between_members_as_percent_of_their_mean_size": 0.8}, "LDA against r²SCAN+rVV10": {"on_each_member's_sign": {"agree": 4, "disagree": 0}, "on_each_pair's_order": {"agree": 6, "disagree": 0}, "mean_difference": 2.0, "mean_absolute_difference_as_percent_of_the_mean_size": 1.6, "mean_absolute_difference_in_changes_between_members_as_percent_of_their_mean_size": 2.8}}}]}